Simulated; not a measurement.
{"formula": "Rb2H7P3O9", "space_group": "P-1", "property": "elastic stiffness", "method": {"name": "r²SCAN, from the stresses under strains of about 1% with the atoms relaxed, at 0 K", "program": "dft", "known_error": "In our tests of r²SCAN on semiconductors and insulators without moments, the bulk modulus was typically 6% from the measured one (167 crystals), and the shear modulus 4%, mostly too high (57)."}, "notes": ["The constants are the independent ones, in Voigt's notation, with x along a and y in the plane of a and b.", "The first three moduli are a polycrystal's, as Hill's means of Reuss's and Voigt's bounds, and they give the sound speeds and the Debye temperature. The hydrostatic bulk modulus is a single crystal's, in the limit of zero pressure. The minimum conductivity is Cahill's estimate of what vibrations alone would carry in the same solid fully disordered, at high temperature, and isn't the crystal's.", "An elastically stable crystal can still have unstable vibrations.", "The remaining notes are on the crystal's structure and ground state.", "The gap in r²SCAN is typically 20 to 30% too narrow, by our tests."], "caution": "Some of these results are doubtful; see the notes after them.", "structure": {"cell": {"a": 7.783, "b": 8.731, "c": 9.32, "alpha": 79.57, "beta": 67.25, "gamma": 88.53}, "sites": [["Rb", "2i", 0.0921, 0.0772, 0.1504], ["Rb", "2i", 0.1951, 0.5935, 0.0966], ["H", "2i", 0.148, 0.5952, 0.5001], ["H", "2i", 0.2466, 0.9119, 0.4248], ["H", "2i", 0.1978, 0.2552, 0.6353], ["H", "2i", 0.347, 0.2856, 0.2635], ["H", "2i", 0.4264, 0.5065, 0.664], ["H", "2i", 0.4296, 0.9068, 0.622], ["H", "2i", 0.4568, 0.8265, 0.2208], ["P", "2i", 0.0306, 0.7217, 0.512], ["P", "2i", 0.3525, 0.359, 0.7527], ["P", "2i", 0.4448, 0.8955, 0.7684], ["O", "2i", 0.0044, 0.2414, 0.6389], ["O", "2i", 0.1347, 0.3172, 0.3333], ["O", "2i", 0.1472, 0.8595, 0.5268], ["O", "2i", 0.1799, 0.3721, 0.893], ["O", "2i", 0.2577, 0.9048, 0.8961], ["O", "2i", 0.3289, 0.2612, 0.6363], ["O", "2i", 0.4027, 0.9849, 0.2536], ["O", "2i", 0.4831, 0.2738, 0.1993], ["O", "2i", 0.4823, 0.7126, 0.206]], "relaxed_in": "r²SCAN", "starting_structure": "a measured one from the Crystallography Open Database"}, "values": {"bulk_modulus_GPa": 15.7, "shear_modulus_GPa": 6.4, "young_modulus_GPa": 16.8, "poisson_ratio": 0.32, "elastically_stable": true, "elastic_constants_GPa": {"C11": 36.2, "C12": 10.9, "C13": 12.0, "C22": 20.9, "C23": 14.2, "C33": 28.7, "C44": 8.1, "C55": 8.9, "C66": 4.2, "C14": -1.0, "C15": -1.9, "C16": 1.3, "C24": -1.5, "C25": -3.6, "C26": 2.7, "C34": 0.0, "C35": -3.9, "C36": 0.9, "C45": 1.8, "C46": -0.3, "C56": 2.2}, "density_g_per_cm3": 2.4, "hydrostatic_bulk_modulus_GPa": 13.6, "bulk_modulus_bounds_GPa": [13.6, 17.8], "shear_modulus_bounds_GPa": [5.2, 7.5], "universal_anisotropy_index": 2.5, "bulk_over_shear_modulus": 2.47, "young_moduli_along_x_y_z_GPa": [29.4, 10.9, 17.8], "linear_compressibilities_along_x_y_z_per_TPa": [13.4, 46.3, 14.0], "longitudinal_sound_speed_km_per_s": 3.17, "transverse_sound_speed_km_per_s": 1.63, "mean_sound_speed_km_per_s": 1.82, "debye_temperature_K": 227, "minimum_lattice_thermal_conductivity_W_per_m_K": 0.63}, "ground_state": {"method": "r²SCAN", "program": "dft", "energy_above_hull_meV_per_atom": 19, "magnetic_order": "none"}, "notes_on_the_results": {"notes": ["The crystal is so anisotropic that its polycrystal's shear modulus, and what follows from that, is only a rough guide."]}, "run_times": {"this_property": ["r²SCAN relaxation in a fixed cell for the elastic constants, 13 runs (42 atoms, 36 k-points): from 30 s (11 steps) to 52 s (9 steps) on 16 vCPUs, summing to 9.1 min."]}}